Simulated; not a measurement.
{"formula": "SrFe3(CO3)4", "space_group": "R3", "property": "electronic permittivity and Born charges", "method": {"name": "HSE06 perturbation theory, with the ions held, on the structure from r²SCAN+U (U = 2.5 eV on Fe), in its magnetic order and averaged over that order's domains", "program": "dft", "known_error": "In our tests of HSE06 on 15 magnetic insulators, beside four in which it gave no value or didn't finish, the electronic permittivity was typically 6% from the measured one, and no crystal's mean error was much over 10%, except in two compounds of Eu, whose values were 20 and 51% too high."}, "notes": ["The indices and the reflectance, at normal incidence, hold well below the gap and above the vibrations, and the polarisability is by Clausius and Mossotti's relation. A single permittivity is a mean over directions, and the single index and the reflectance follow from the mean electronic permittivity. The principal indices are listed lowest first, and the birefringence is their spread.", "Tensors have x along a and y in the plane of a and b, and a Born tensor is that of the atom at its site's listed position, with a row for each direction of the field. An element's sites are numbered in the structure's order.", "The structure's stability wasn't tested in HSE06.", "The remaining notes are on the crystal's structure and ground state.", "In our tests on oxides, the gap in r²SCAN with a U missed measured ones by 0.5 eV on average, and was about as often too wide as too narrow.", "r²SCAN+U can choose the wrong magnetic order, or give one to a crystal that really has none.", "With a U, an order of the d orbitals can distort a crystal far more than it really does."], "caution": "The crystal's structure or ground state is in some doubt; see the notes after the results.", "values": {"electronic_permittivity": 2.98, "refractive_index": 1.73, "principal_refractive_indices": [1.591, 1.79, 1.79], "birefringence": 0.199, "reflectance_below_the_gap": 0.071, "electronic_polarisability_Å3_per_formula_unit": 20.7, "electronic_permittivity_tensor": [[3.2, 0, 0], [0, 3.2, 0], [0, 0, 2.53]], "born_charges_e": [{"site": "Sr", "mean": 2.5, "tensor": [[2.52, 0.01, 0], [-0.01, 2.52, 0], [0, 0, 2.47]]}, {"site": "Fe", "mean": 2.51, "tensor": [[2.41, 0.09, 0.12], [-0.04, 2.73, 0.05], [0.05, -0.1, 2.39]]}, {"site": "C1", "mean": 2.6, "tensor": [[3.75, 0.05, 0], [-0.05, 3.75, 0], [0, 0, 0.29]]}, {"site": "C2", "mean": 2.42, "tensor": [[3.42, -0.19, 0.32], [0, 3.33, 0.24], [0.28, 0.47, 0.52]]}, {"site": "O1", "mean": -1.6, "tensor": [[-2.66, 0.09, -0.15], [-0.03, -1.14, -0.18], [-0.27, -0.16, -1.01]]}, {"site": "O2", "mean": -1.7, "tensor": [[-1.61, 0.63, 0.3], [0.69, -2.54, -0.08], [0.18, -0.03, -0.94]]}, {"site": "O3", "mean": -1.61, "tensor": [[-2.65, 0.15, 0.29], [0.17, -1.23, -0.24], [0.47, -0.26, -0.96]]}, {"site": "O4", "mean": -1.72, "tensor": [[-1.67, -0.86, -0.26], [-0.84, -2.58, 0.1], [-0.18, 0.1, -0.92]]}]}, "structure": {"cell": {"a": 9.673, "c": 8.084}, "sites": [["Sr", "3a", 0, 0, 0], ["Fe", "9b", 0.008, 0.5469, 0.0236], ["C", "3a", 0, 0, 0.527], ["C", "9b", 0.1232, 0.3361, 0.8605], ["O", "9b", 0.0017, 0.1934, 0.206], ["O", "9b", 0.016, 0.5959, 0.5452], ["O", "9b", 0.1219, 0.4435, 0.5], ["O", "9b", 0.134, 0.1323, 0.5274]], "relaxed_in": "r²SCAN+U (U = 2.5 eV on Fe)", "starting_structure": "a calculated one from the Alexandria database"}, "ground_state": {"method": "r²SCAN+U", "program": "dft", "energy_above_hull_meV_per_atom": 27, "magnetic_order": "antiferromagnetic"}, "notes_on_the_results": {"notes": ["The remaining notes are on the crystal's structure and ground state.", "The crystal's relaxation began in space group R32 with 20 atoms in the primitive cell, and didn't keep that symmetry."]}, "run_times": {"this_property": ["HSE06 single point (40 atoms, 8 k-points, spin-polarised): 25 min on 16 vCPUs (AMD EPYC).", "HSE06 DFPT permittivity and Born charges with their ground state (40 atoms, 8 k-points, spin-polarised): 69 min on 32 vCPUs (AMD EPYC).", "Together these used 44 vCPU-hours."]}}